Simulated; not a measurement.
{"formula": "C15H13Br4NO4", "space_group": "P-1", "property": "Bader charges", "method": {"name": "r²SCAN+rVV10, with Bader's analysis of the density", "program": "our DFT code", "known_error": "In our tests on over 100 crystals, our DFT code's and VASP's mean charges of an element differed by 0.01 e in the median, and by about 0.3 e at most, in perchlorates, where our DFT code's match a calculation with all the electrons."}, "notes": ["Sites are numbered by element in the order of the structure's list, and are given only where an element's atoms differ by 0.05 e or more.", "A Bader charge is not an oxidation state: in a salt it's usually smaller, and in an alloy it also counts how the atoms share the space.", "Our own script averages the atoms' charges, and gives any maximum of the density on a bond between two like atoms of a non-metal or metalloid to those atoms.", "The remaining notes are on the crystal's structure and ground state.", "In a crystal of molecules, the gap in r²SCAN+rVV10 was typically 35 to 45% narrower than by G₀W₀ in our tests."], "structure": {"cell": {"a": 8.964, "b": 9.547, "c": 11.061, "alpha": 85.38, "beta": 69.74, "gamma": 77.23}, "sites": [["C", "2i", 0.0149, 0.3676, 0.4035], ["C", "2i", 0.0668, 0.148, 0.0595], ["C", "2i", 0.1116, 0.292, 0.0227], ["C", "2i", 0.2339, 0.9269, 0.4676], ["C", "2i", 0.2472, 0.6206, 0.6017], ["C", "2i", 0.2511, 0.7618, 0.6327], ["C", "2i", 0.2634, 0.4363, 0.0729], ["C", "2i", 0.3028, 0.7235, 0.1327], ["C", "2i", 0.3394, 0.5028, 0.6414], ["C", "2i", 0.3479, 0.7794, 0.7011], ["C", "2i", 0.3664, 0.4507, 0.1498], ["C", "2i", 0.3865, 0.5867, 0.1793], ["C", "2i", 0.4402, 0.5188, 0.7113], ["C", "2i", 0.4506, 0.3292, 0.1919], ["C", "2i", 0.4455, 0.6604, 0.7407], ["H", "2i", 0.0232, 0.8628, 0.9831], ["H", "2i", -0.0148, 0.8638, 0.8362], ["H", "2i", 0.0559, 0.2667, 0.3507], ["H", "2i", 0.0441, 0.4569, 0.3374], ["H", "2i", 0.0058, 0.38, 1.049], ["H", "2i", 0.0717, 0.3628, 0.4765], ["H", "2i", 0.172, 0.0607, 0.024], ["H", "2i", 0.1392, 0.0013, 0.4409], ["H", "2i", 0.1778, 0.3004, 0.9196], ["H", "2i", 0.2877, 0.838, 0.3997], ["H", "2i", 0.2938, 0.7112, 0.0393], ["H", "2i", 0.3278, 0.9821, 0.4692], ["H", "2i", 0.4391, 0.2245, 0.1697], ["O", "2i", 0.158, 0.6059, 0.529], ["O", "2i", 0.1555, 0.8746, 0.5951], ["O", "2i", 0.2171, 0.311, 0.0927], ["O", "2i", 0.2258, 0.5281, 0.9996], ["N", "2i", 0.4753, 0.599, 0.2486], ["Br", "2i", 0.0744, 0.7733, 0.2461], ["Br", "2i", 0.3284, 0.3168, 0.6047], ["Br", "2i", 0.351, 0.9684, 0.7377], ["Br", "2i", 0.4144, 0.8799, 0.1174]], "relaxed_in": "r²SCAN+rVV10", "starting_structure": "a measured one from the Crystallography Open Database"}, "values": {"mean_charges_e": {"C": 0.36, "H": 0.06, "O": -1.17, "N": -1.28, "Br": -0.06}, "charges_of_unlike_sites_e": {"C1": 0.42, "C2": -0.01, "C3": 0.4, "C4": 0.42, "C5": 0.66, "C6": 0.65, "C7": 1.66, "C8": -0.05, "C9": -0.07, "C10": -0.07, "C11": -0.01, "C12": 0.69, "C13": 0.62, "C14": -0.01, "C15": 0.04, "H1": 0.03, "H2": 0.03, "H3": 0.06, "H4": 0.04, "H5": 0.08, "H6": 0.07, "H7": 0.03, "H8": 0.06, "H9": 0.05, "H10": 0.07, "H11": 0.17, "H12": 0.03, "H13": 0.12, "O1": -1.15, "O2": -1.16, "O3": -1.15, "O4": -1.22, "Br1": -0.09, "Br2": -0.03, "Br3": -0.04, "Br4": -0.07}, "mean_basin_volumes_Å3": {"C": 8.7, "H": 6.5, "O": 14.3, "N": 14.5, "Br": 34.6}}, "ground_state": {"method": "r²SCAN+rVV10", "program": "our DFT code", "energy_above_hull_meV_per_atom": 309, "magnetic_order": "none"}, "notes_on_the_results": {"notes": ["The remaining notes are on the crystal's structure and ground state.", "Its volume ends 6% smaller than in the measured structure from which it began. The calculation leaves out thermal and zero-point expansion."]}, "run_times": {"this_property": ["Our DFT code, r²SCAN+rVV10 single point with Bader charges (74 atoms, 48 k-points): 37 s on 16 vCPUs (AMD EPYC)."]}}